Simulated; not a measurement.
{"formula": "InO", "space_group": "I4/mmm", "property": "point defect", "of": {"defect": "S on O's site"}, "method": {"name": "HSE06 supercell at one k-point, with the atoms held where r²SCAN left them after a search in PBEsol, and corrected for its size", "program": "VASP 6.6.1, with our DFT code for the band gap and the permittivities, and pydefect 0.10.1 for the correction", "known_error": "This sort of defect wasn't checked systematically, but donors' levels deeper than 0.1 eV were 0.3 eV from measured ones on average, and anion vacancies' 0.5 eV."}, "notes": ["Charges from +2 to −2 were calculated, in a supercell of 48 atoms whose images lie 9.6 Å apart. There, at one mean-value k-point, away from Γ, VASP relaxed 14 defect structures with PBEsol, and then, with r²SCAN, the best at each charge that the defect held. A relaxation stops, often at its first step in the second functional, once it is predicted to gain under 4 meV more in the first or 8 meV in the second, and that gain is counted. One that runs out of steps may have up to 50 meV left. The size correction (after Kumagai and Oba) uses a static permittivity of 9.4 to 11.8 by axis.", "The remaining notes are on the crystal's structure and ground state.", "The gap of an oxide of Zn, Cd, In or tetravalent Sn in r²SCAN is often half the real one."], "caution": "Some of these results are doubtful; see the notes after them.", "structure": {"cell": {"a": 3.914, "c": 9.507}, "sites": [["In", "4e", 0, 0, 0.1458], ["O", "4d", 0, 0.5, 0.25]], "relaxed_in": "r²SCAN", "starting_structure": "a calculated one from the Alexandria database"}, "values": {"host_band_gap_eV": 1.64, "stable_charges": [2, 0], "transition_levels": [{"charges": "+2/0", "above_valence_band_eV": 0.62, "below_conduction_band_eV": 1.01}]}, "ground_state": {"method": "r²SCAN", "program": "our DFT code", "energy_above_hull_meV_per_atom": 0, "magnetic_order": "none"}, "notes_on_the_results": {"notes": ["VASP then ran HSE06 on three of the defect's structures and on the perfect cell, with the atoms held. Those are the states that were stable in r²SCAN or might become so, and the hybrid hasn't tested any other charge. The valence-band top is the perfect cell's highest level, moved by r²SCAN's step from its k-point to the true top, and the gap of 1.6 eV is HSE06's by our DFT code.", "As the Fermi level rises through the gap, the defect's charge goes from +2 to 0. (+2/0) lies 0.62 eV above the valence-band top and 1.01 eV below the conduction-band bottom. It takes more than one electron at once (negative U), and there the charge +1 lies 0.74 eV higher. No negative state was found to be stable in the gap.", "Counting from the valence-band top, the study from r²SCAN's energies, in the same gap, has (+2/0) at 0.59 eV.", "At a charge of 0, it has 4 In at 2.45 Å and 4 O at 2.88 Å, where O had 4 In at 2.19 Å and 4 O at 2.77 Å. At a charge of +2, it has 2 In at 2.32 to 2.42 Å, where O had 4 In at 2.19 Å (of which 3 In are now 2.89 to 4.11 Å away), and lies 2.3 Å off the site.", "At a charge of +2 it has moved so far that it is really an interstitial beside a vacancy. An electron that might trap itself beside it wasn't sought. Only the nearest neighbours are listed, so longer bonds may be left out."]}, "run_times": {"this_property": ["Our DFT code, r²SCAN single point (4 atoms, 128 k-points): 2 s on 4 vCPUs (AMD EPYC 9R45).", "Our DFT code, HSE06 single point with band energies (4 atoms, 243 k-points, bands at 1 k-point): 8 s on 16 vCPUs (AMD EPYC 9R45).", "Our DFT code, r²SCAN single point with band energies (4 atoms, 243 k-points, bands at 4 k-points): 3 s on 4 vCPUs (Intel Xeon 6975P-C).", "Our DFT code, r²SCAN DFPT Γ-point phonons, permittivity and Born charges with their ground state (4 atoms, 288 k-points, further k-points of its own for the field's response): 31 s on 4 vCPUs (Intel Xeon 6975P-C).", "pydefect, finite-size charge corrections, 25 runs: 2 to 7 s each on 4 vCPUs, summing to 88 s.", "Its runs, timed or not, include those on the perfect crystal, and the semilocal search for the defect's structures."]}}